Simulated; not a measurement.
{"formula": "Ca2NiO4", "space_group": "I4/mmm", "property": "Bader charges", "method": {"name": "r²SCAN+U (U = 2.4 eV on Ni), with Bader's analysis of the density", "program": "our DFT code", "known_error": "In our tests on over 100 crystals, our DFT code's and VASP's mean charges of an element differed by 0.01 e in the median, and by about 0.3 e at most, in perchlorates, where our DFT code's match a calculation with all the electrons."}, "notes": ["Sites are numbered by element in the order of the structure's list, and are given only where an element's atoms differ by 0.05 e or more.", "A Bader charge is not an oxidation state: in a salt it's usually smaller, and in an alloy it also counts how the atoms share the space.", "Our own script averages the atoms' charges, and gives any maximum of the density on a bond between two like atoms of a non-metal or metalloid to those atoms.", "Electrons between the atoms, as in an electride, count as an atom's unless the density has a maximum there.", "The remaining notes are on the crystal's structure and ground state.", "r²SCAN+U can choose the wrong magnetic order, or give one to a crystal that really has none."], "caution": "The crystal's structure or ground state is in some doubt; see the notes after the results.", "structure": {"cell": {"a": 3.719, "c": 11.593}, "sites": [["Ca", "4e", 0, 0, 0.3592], ["Ni", "2a", 0, 0, 0], ["O", "4c", 0, 0.5, 0], ["O", "4e", 0, 0, 0.1629]], "relaxed_in": "r²SCAN+U (U = 2.4 eV on Ni)", "starting_structure": "a calculated one from the Open Quantum Materials Database"}, "values": {"mean_charges_e": {"Ca": 1.59, "Ni": 1.53, "O": -1.18}, "charges_of_unlike_sites_e": {"O1": -1.13, "O2": -1.22}, "mean_basin_volumes_Å3": {"Ca": 11.5, "Ni": 6.5, "O": 12.7}}, "ground_state": {"method": "r²SCAN+U", "program": "our DFT code", "energy_above_hull_meV_per_atom": 70, "magnetic_order": "ferrimagnetic"}, "notes_on_the_results": {"notes": ["The remaining notes are on the crystal's structure and ground state.", "Another structure of this formula, one built by analogy with a form of Ca₂MnO₄, in space group I4_1/acd, lies 17 meV per atom below the crystal.", "The crystal comes out as a metal with its U, which suits insulators: a U favours moments, and an order of charges or orbitals that would open a gap can be missed."]}, "run_times": {"this_property": ["Our DFT code, r²SCAN+U single point with Bader charges (7 atoms, 1,568 k-points, spin-polarised): 71 s on 4 vCPUs (AMD EPYC)."]}}